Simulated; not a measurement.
{"property": "adsorption energy", "adsorbate": "W(NtBu)2(NMe2)2", "adsorbate_name": "bis(tert-butylimido)bis(dimethylamido)tungsten", "adsorbate_formula": "C12H30N4W", "surface": "bare rutile TiO₂(110)", "series": ["Adsorption of compounds of W on bare rutile TiO₂(110), changing the ligands", "Adsorption of W(NtBu)2(NMe2)2 on rutile TiO₂(110), changing how the surface is ended"], "definition": "The energy of the slab with one adsorbate, less those of the relaxed clean slab and the free adsorbate, so that a negative one means binding. It has no zero-point, thermal or spin–orbit term.", "method": "Plane-wave PAW DFT, with a dipole correction and Gaussian smearing of 0.01 eV, extrapolated to none. r²SCAN+rVV10 relaxed the slabs at a cutoff of 570 eV with a shifted 2×2 mesh. rev-vdW-DF2, RPBE-D3, HSE06-D3 and ωB97M-V are self-consistent single points on those structures, at 510 eV (570 for ωB97M-V). D3 is the dftd3 library's, with zero damping for RPBE and Becke–Johnson damping for HSE06. The free adsorbate is in a box, at Γ, relaxed from a conformer that the learned potential OrbMol chose. The DFT code's cutoffs are the middle of a smooth edge, and its single points have its search for lower electronic states. The slab's runs have no spin, and that with the adsorbate was tested for a magnetic state.", "slab": "The slab was cut from the bulk crystal, with 3 trilayers, of which the lowest is held. Its back has split water, which stands in for the crystal below. Its pattern was then repeated in a wider cell. Its cell has 104 O, 16 H and 48 Ti, and one adsorbate on one side, which is 0.65 per nm².", "search": "The learned potential PET-MAD with D3 and another learned potential proposed poses from 240 starts and 48 further moves. DFT took a few steps in 10 trials, and went on to relax 4. The search was for the whole molecule, and didn't look for its reactions, whose products may lie much lower. Starts were put in contact, so a barrier may lie between the gas and a structure here.", "known_errors": "Against 25 measured energies of small molecules on bare MgO, TiO₂ and ZnO, r²SCAN+rVV10 passed our check. It missed them by 0.12 eV on average (20% of their mean), always binding too strongly, and changes between like cases by 0.08 eV (23%). The other methods' errors in the energies were 9% in rev-vdW-DF2, 17% in RPBE-D3, 24% in HSE06-D3 and 19% in ωB97M-V. None of those adsorbates had W, so this case counts as unchecked. In 76 adsorptions of molecules on silicon and, less often, its oxide and nitride, mostly weak ones, the mean differences from our values corrected to CCSD(T) were 8% (0.05 eV) for r²SCAN+rVV10, 10% for rev-vdW-DF2, 12% for ωB97M-V, 15% for RPBE-D3 and 17% for HSE06-D3. In 70 random cases, two searches that were at least as thorough as this one differed by over 0.05 eV in five (by up to 1.2 eV, or about 50%), and in a sixth only one of them found a minimum with the molecule whole. So a lower structure is missed in a few per cent or more. In 25 cases, 1.3 to 2 times the area moved the energy by 0.02 eV on average (1%), and 0.19 at most. In 27 cases on nine crystalline faces, a slab half as thick again moved it by 0.01 eV on average (1%) and 0.08 at most, but on rutile TiO₂(110) the thickness moved it by up to 0.3 eV (12%).", "notes": ["Binding on this face swings with the number of layers. On the bare slab, split water is bound about 0.1 eV (8%) more strongly than the mean for six and seven layers, and NH₃ within 2% of it. The slab's highest filled level lies in its lower half, about 0.3 eV inside the upper half's gap."], "doubts": ["Some of these results are doubtful; see the notes after them."], "adsorption_energy_eV": {"r²SCAN+rVV10": -1.92, "rev-vdW-DF2": -1.51, "RPBE-D3": -1.8, "HSE06-D3": -2.22, "ωB97M-V": -2.03}, "agreement": "The 5 functionals agree on the sign. They span 0.71 eV, or 37% of r²SCAN+rVV10's value.", "lower_product_from_another_start": {"about": "So in r²SCAN+rVV10 the whole adsorbate is at best metastable. The barrier to this wasn't calculated and may be high, and other products may lie lower.", "binding": "It is split into C10H24N3W (bonded to the surface's O and Ti) and C2H6N (bonded to the surface's Ti). Within the adsorbate 1 W–N bond opened. Within the slab 1 Ti–O bond opened.", "energy_from_the_same_zero_eV": {"r²SCAN+rVV10": -2.78, "rev-vdW-DF2": -2.28, "RPBE-D3": -2.48, "HSE06-D3": -3.23, "ωB97M-V": -3.01}}, "in_r²SCAN+rVV10": {"geometry": {"about": "A bond here is a distance within 0.4 Å of the sum of two covalent radii, or 0.3 Å with H.", "binding": "1 of its N is bonded to 1 Ti of the surface; its W is bonded to 1 O of the surface.", "bonds_to_the_surface": {"adsorbate N (which had bonds to 2 C and 1 W) to surface Ti (which had bonds to 5 O)": {"ang": [2.06], "bond_index_ICOBI": [0.72]}, "adsorbate W (which had bonds to 4 N) to surface O (which had bonds to 2 Ti)": {"ang": [2.1], "bond_index_ICOBI": [0.41]}}, "height_of_its_lowest_N_over_the_outermost_O_ang": 1.05, "its_most_changed_bonds_free_and_adsorbed_ang": {"W–N": [[1.965, 2.459], [1.965, 1.982], [1.766, 1.758], [1.766, 1.76]], "C–N": [[1.45, 1.481], [1.45, 1.48], [1.451, 1.44], [1.45, 1.443]], "C–H": [[1.098, 1.086], [1.099, 1.09], [1.099, 1.107], [1.098, 1.105]]}, "angles_free_and_adsorbed_deg": {"at its bonded N": [[111.7, 124.0, 124.3], [105.7, 106.1, 107.4]]}, "largest_move_in_the_slab_but_for_H_ang": {"Ti": 0.49}, "shortest_distance_to_its_periodic_images_ang": 4.9}, "parts_of_the_energy_eV": {"straining_the_slab": 1.76, "straining_the_adsorbate": 2.76, "between_its_periodic_images_without_the_slab": -0.02, "joining_the_two_in_those_shapes": -6.42}, "rVV10's_term_within_the_whole_eV": -1.13, "bader_charges_e": {"net_on_the_adsorbate's_atoms": 0.29, "at_its_closest_bonds_before_and_after": {"adsorbate N (which had bonds to 2 C and 1 W)": [-1.22, -1.17], "surface Ti (which had bonds to 5 O)": [2.33, 2.31], "adsorbate W (which had bonds to 4 N)": [2.5, 2.54], "surface O (which had bonds to 2 Ti)": [-1.04, -1.23]}}, "dipole_of_the_free_adsorbate_debye": 0.48, "shift_of_the_vacuum_level_on_adsorption_eV": -0.92, "other_relaxed_structures": [{"binding": "1 of its N is bonded to 1 Ti of the surface; its W is bonded to 1 O of the surface.", "closest_bonds": ["adsorbate N (which had bonds to 2 C and 1 W) to surface Ti (which had bonds to 5 O), 2.07 Å", "adsorbate W (which had bonds to 4 N) to surface O (which had bonds to 2 Ti), 2.12 Å"], "energy_from_the_same_zero_eV": -1.83}, {"binding": "Its H is near enough to the surface's Ti for a long or partial bond.", "closest_bonds": ["adsorbate H (which had bonds to 1 C) to surface Ti (which had bonds to 5 O), 2.36 Å"], "energy_from_the_same_zero_eV": -1.22}], "structure": {"about": "In Å, from the slab's nearest atom, with z along the outward normal.", "cell_ang": [[13.466, 0.0, 0.0], [-6.241, 11.364, 0.0], [0.0, 0.0, 34.0]], "adsorbate": ["W 1.63 -1.80 2.91", "C 4.63 0.19 4.53", "C 3.24 0.68 4.08", "C 3.45 1.82 3.07", "C 2.46 1.17 5.30", "N 2.56 -0.41 3.43", "H 5.24 -0.08 3.67", "H 4.53 -0.68 5.18", "H 5.14 0.98 5.08", "H 2.50 2.25 2.74", "H 4.03 2.63 3.53", "H 4.00 1.44 2.21", "H 2.35 0.36 6.02", "H 1.47 1.53 5.02", "H 3.00 1.99 5.79", "C -0.53 -1.42 6.13", "C -0.06 -2.70 5.41", "C 1.02 -3.39 6.25", "C -1.24 -3.65 5.21", "N 0.50 -2.38 4.13", "H 0.30 -0.72 6.23", "H -1.33 -0.93 5.58", "H -0.91 -1.67 7.13", "H 1.36 -4.30 5.76", "H 1.88 -2.72 6.37", "H 0.63 -3.64 7.24", "H -2.02 -3.18 4.60", "H -1.68 -3.94 6.17", "H -0.92 -4.55 4.69", "C -1.44 -1.09 2.35", "N -0.18 -0.40 2.01", "C -0.19 0.86 2.79", "H -2.31 -0.51 1.97", "H -1.46 -2.11 1.98", "H -1.55 -1.13 3.43", "H 0.69 1.47 2.56", "H -0.18 0.63 3.85", "H -1.08 1.45 2.56", "C 4.43 -3.12 3.24", "N 3.00 -3.22 3.07", "C 2.58 -4.60 3.04", "H 4.75 -2.09 3.19", "H 4.95 -3.67 2.44", "H 4.75 -3.57 4.19", "H 1.50 -4.69 2.88", "H 2.85 -5.13 3.97", "H 3.09 -5.15 2.23"], "nearest_atoms_of_the_slab": ["Ti 0.00 0.00 0.00", "O 1.41 -2.55 0.95", "O -1.06 -4.11 0.95", "O -1.63 3.00 0.96", "O -1.92 0.49 -0.15", "O -0.79 -1.70 -0.33", "O 4.42 1.20 -0.19", "O 4.09 -1.29 0.91", "Ti -2.65 -1.24 -0.50", "O 0.66 1.89 -0.07", "Ti 3.08 -5.57 -0.47", "O 3.76 -3.77 -0.13", "O -4.18 1.55 0.97", "O -3.34 -3.06 -0.16", "O 1.20 -5.18 -0.13", "Ti 5.66 -4.12 -0.47", "O 1.90 -0.22 -0.20", "Ti 0.19 -3.46 -0.19", "O 6.67 0.15 0.98", "Ti 2.51 1.58 -0.48", "O -4.54 -0.92 -0.14", "O 4.96 -5.90 -0.15", "O 3.25 3.35 -0.13", "O 0.97 4.39 0.98", "O 6.36 -2.34 -0.14", "Ti 5.12 2.98 -0.49", "O 2.35 -7.33 -0.15", "Ti -2.89 2.26 -0.12"]}}, "orbital_levels_from_the_vacuum_eV": {"about": "A thin slab's edges differ from a thick crystal's, and may be those of either face. An empty level within 1.2 eV of the vacuum is left out.", "r²SCAN+rVV10": {"clean_slab_over_the_whole_zone": {"highest_filled": -7.53, "lowest_empty": -5.3}, "free_adsorbate": {"highest_filled": -4.67}, "clean_slab_on_the_mesh": {"highest_filled": -7.58, "lowest_empty": -5.2}, "with_the_adsorbate_on_the_mesh": {"highest_filled": -4.87, "lowest_empty": -4.27, "shares_of_those_on_the_adsorbate": [0.94, 0.0]}}, "HSE06": {"clean_slab_over_the_whole_zone": {"highest_filled": -8.26, "lowest_empty": -4.88}, "free_adsorbate": {"highest_filled": -5.24}, "clean_slab_on_the_mesh": {"highest_filled": -8.32, "lowest_empty": -4.79}, "with_the_adsorbate_on_the_mesh": {"highest_filled": -5.35, "lowest_empty": -3.94, "shares_of_those_on_the_adsorbate": [0.95, 0.0]}}}, "notes_on_the_results": {"doubts": ["It counts as whole, but has 1 W–N bond stretched by over 18%, and so has gone part of the way to a reaction."]}, "runs_below": "They are those on the slab with its adsorbate, and any that ran out of memory. The references' had like inputs, and are left out with their warnings. The first steps were stopped after six on purpose, which the DFT code can call a failure.", "run_times": ["relaxations with a learned potential, and not DFT (215 atoms): 63 s on one shared H100.", "search for poses with the learned potential PET-MAD-S 1.6.0 and D3 (215 atoms): 4,505 s on 16 vCPUs (AMD EPYC).", "run in the DFT code that needed more memory, 7 runs: 200 to 454 s each on 8 vCPUs (AMD EPYC, Intel Xeon).", "r²SCAN+rVV10 first steps from several poses in the DFT code, 3 runs (215 atoms): 1,078 to 2,350 s each on 16 vCPUs (AMD EPYC, Intel Xeon).", "r²SCAN+rVV10 relaxation, 4 runs (215 atoms): 1,162 to 4,323 s each on 16 vCPUs (Intel Xeon).", "r²SCAN+rVV10 single point, 4 runs (215 atoms): 833 to 2,337 s each on 32 vCPUs (AMD EPYC, Intel Xeon).", "rev-vdW-DF2 and RPBE single points, 2 runs (215 atoms): 164 to 303 s each on 16 vCPUs (Intel Xeon).", "run in the DFT code that needed more memory, 7 runs: 713 to 5,437 s each on 16 vCPUs (AMD EPYC, Intel Xeon).", "HSE06 single point, 2 runs (215 atoms): 1,014 to 2,064 s each on 32 vCPUs (AMD EPYC, Intel Xeon).", "run in the DFT code that needed more memory, 2 runs: 5,369 to 21,394 s each on 32 vCPUs (AMD EPYC, Intel Xeon).", "ωB97M-V single point, 2 runs (215 atoms): 3,873 to 4,097 s each on 60 vCPUs (AMD EPYC)."]}